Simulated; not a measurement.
{"formula": "MgSiO3", "space_group": "P2_1/c", "property": "point defect", "of": {"defect": "N on O's site", "site": ["O", "4e", 0.3938, 0.2185, 0.5115]}, "method": {"name": "HSE06 supercell at one k-point, with the atoms relaxed from where r²SCAN left them after a search in PBEsol, and corrected for its size, with r²SCAN's changes of energy in a larger supercell of 160 atoms", "program": "VASP 6.6.1, with our DFT code for the band gap and the permittivities, and pydefect 0.10.1 for the correction", "known_error": "Only two deep acceptors' levels were checked, which were 0.06 and 0.13 eV deeper than measured; those tests had no larger supercell and no relaxation in the hybrid."}, "notes": ["Only the nearest neighbours are listed, so longer bonds may be left out. An element's sites are numbered in the order in which the structure lists them.", "The remaining notes are on the crystal's structure and ground state.", "The gap in r²SCAN is typically 20 to 30% too narrow, by our tests."], "caution": "Some of these results are doubtful; see the notes after them.", "structure": {"cell": {"a": 9.375, "b": 8.81, "c": 5.166, "beta": 103.28}, "sites": [["Mg", "4e", 0.2441, 0.0127, 0.4573], ["Mg", "4e", 0.2489, 0.6536, 0.4652], ["Si", "4e", 0.0536, 0.1629, 0.825], ["Si", "4e", 0.4567, 0.159, 0.2527], ["O", "4e", 0.1057, 0.193, 0.1543], ["O", "4e", 0.1239, 0.6604, 0.7474], ["O", "4e", 0.1344, 0.0176, 0.7447], ["O", "4e", 0.3665, 0.6604, 0.1797], ["O", "4e", 0.3769, 0.5009, 0.6979], ["O", "4e", 0.3938, 0.2185, 0.5115]], "relaxed_in": "r²SCAN", "starting_structure": "a measured one from the Crystallography Open Database"}, "values": {"host_band_gap_eV": 6.73, "stable_charges": [1, 0, -1], "transition_levels": [{"charges": "+1/0", "above_valence_band_eV": 1.06, "below_conduction_band_eV": 5.68}, {"charges": "0/-1", "above_valence_band_eV": 2.73, "below_conduction_band_eV": 4.01}], "capture_of_a_carrier": {"charge_before": 0, "captures": "electron", "zero_phonon_line_eV": 4.01, "relaxation_energy_eV": 1.38, "mean_phonon_energy_meV": 89, "huang_rhys_factor": 15.5, "classical_barrier_to_nonradiative_capture_eV": 1.26, "emission_peak_if_radiative_eV": 2.63, "emission_width_at_300_K_eV": 0.85}}, "ground_state": {"method": "r²SCAN", "program": "our DFT code", "energy_above_hull_meV_per_atom": 0, "magnetic_order": "none"}, "notes_on_the_results": {"notes": ["Charges from +1 to −1 were calculated, in a supercell of 80 atoms whose images lie 9.6 Å apart. There, at one mean-value k-point, away from Γ, VASP relaxed 83 defect structures with PBEsol, and then, with r²SCAN, the best at each charge that the defect held. A relaxation stops, often at its first step in the second functional, once it is predicted to gain under 4 meV more in the first or 8 meV in the second, and that gain is counted. One that runs out of steps may have up to 50 meV left. The size correction (after Kumagai and Oba) uses a static permittivity of 6.0 to 7.5 by axis. Each of three sites of O had its own search through the charges. The numbers here are for the site O6, on which the defect costs least in r²SCAN, to within 0.05 eV, at a charge of 0. Of the six sites that O has, only three were calculated.", "VASP then relaxed the perfect cell and three of the defect's structures in HSE06, on the same lattice. The perfect cell's atoms moved by up to 0.01 Å, which gained 0.02 eV, and the defect's structures were given the same moves beforehand. The valence-band top is the perfect cell's highest level, moved by r²SCAN's step from its k-point to the true top. The gap of 6.73 eV is HSE06's by our DFT code on r²SCAN's structure, plus the 0.01 eV by which relaxing widened it at the cell's k-point.", "With r²SCAN, VASP also relaxed the states that are stable or nearly so in a larger supercell, of 160 atoms whose images lie 12.3 Å apart, and corrected them likewise. That changed their energies by +0.03 eV at +1, 0.00 eV at 0 and 0.00 eV at −1. HSE06 wasn't run in that cell, and its energies at those charges are given the same changes.", "As the Fermi level rises through the gap, the defect's charge goes from +1 to 0, then −1. (+1/0) lies 1.06 eV above the valence-band top and 5.68 eV below the conduction-band bottom. (0/−1) lies 2.73 eV above the valence-band top and 4.01 eV below the conduction-band bottom.", "Counting from the valence-band top, the study from r²SCAN's energies, in HSE06's gap of 6.72 eV on r²SCAN's structure, has (+1/0) at 0.85 eV; (0/−1) at 2.86 eV.", "At a charge of −1, it has 2 Si at 1.65 Å and 1 Mg at 2.08 Å, where O had 2 Si at 1.65 Å and 1 Mg at 2.28 Å. At a charge of 0, with one unpaired electron and 78% of the atoms' spin on one N, it has 2 Si at 1.74 Å and 1 Mg at 2.20 Å, where O had 2 Si at 1.65 Å and 1 Mg at 2.28 Å. At a charge of +1, it has 1 O at 1.55 Å, 2 Si at 1.79 to 1.82 Å and 1 Mg at 2.31 Å, where O had 2 Si at 1.65 Å and 1 Mg at 2.28 Å, and lies 0.7 Å off the site, and one O atom has moved 0.8 Å towards the defect's site.", "The defect's own relaxation in HSE06 gained 0.03 eV at +1, 0.01 eV at 0 and 0.01 eV at −1.", "At a charge of 0 the defect can capture an electron from the conduction-band bottom, which frees 4.01 eV. The atoms then move, by 1.6 amu^½ Å in mass-weighted distance, and give 1.38 eV to phonons, so the emission peaks at 2.63 eV. Of that relaxation, 0.47 eV is the correction for the cell's size, mostly for the ions' polarisation beyond it. The motion and its forces are only those within the cell. By the forces that set off that motion, the phonons' mean energy is 89 meV, and so the Huang–Rhys factor is 15. That makes the band 0.82 eV wide at half its height in the cold, and 0.85 eV at 300 K. The two states' parabolas cross 1.3 eV up, which is the classical barrier to capture without light. Any error in HSE06's gap passes into these energies. Stiff modes rule the phonons' mean energy, so the Huang–Rhys factor is a lower bound. In our one test, HSE06 put the emission of C in GaN 0.6 eV too low.", "The levels on the other sites are only for information, and are from r²SCAN's energies in the first supercell, counted from HSE06's valence-band top. On O4 it costs 0.96 eV more in mid-gap, and has (+1/0) at 1.39 eV; (0/−1) at 3.07 eV. On O3 it costs 0.92 eV more in mid-gap, and has (+2/+1) at 0.57 eV; (+1/0) at 1.11 eV; (0/−1) at 3.57 eV.", "In the study in r²SCAN, the last hole at a charge of +1 is bound hardly more deeply, if at all, than one that traps itself in the perfect crystal, which gains 1.08 eV with its self-interaction avoided. So it may belong or pass to the host, and that charge may not be stable. HSE06 often makes so wide a gap too narrow, by a few tenths of an eV or, in the widest, by over 2 eV, so levels may lie further from one edge or both than is given, and one just inside the true gap may be missed."]}, "run_times": {"this_property": ["Our DFT code, r²SCAN single point (40 atoms, 24 k-points): 24 s on 4 vCPUs (Intel Xeon 6975P-C).", "Our DFT code, HSE06 single point with band energies (40 atoms, 16 k-points, bands at 4 k-points): 3.5 min on 16 vCPUs (AMD EPYC).", "Our DFT code, r²SCAN single point with band energies (40 atoms, 54 k-points, bands at 4 k-points): 43 s on 4 vCPUs (AMD EPYC 7R13).", "Our DFT code, r²SCAN DFPT Γ-point phonons, permittivity and Born charges with their ground state (40 atoms, 24 k-points, further k-points of its own for the field's response): 2.1 min on 16 vCPUs (AMD EPYC).", "pydefect, finite-size charge corrections, 86 runs: 1 to 3 s each on 4 vCPUs, summing to 3.4 min.", "Its runs, timed or not, include those on the perfect crystal, and the semilocal search for the defect's structures."]}}